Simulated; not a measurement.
{"formula": "BaIr2BAs", "space_group": "I4mm", "property": "band gap", "method": {"name": "HSE06, without phonons or spin–orbit coupling, but for the values that name the coupling", "program": "dft", "known_error": "In our tests HSE06 closed several narrow gaps, of up to 0.3 eV, and an optical one of 0.75 eV. A zero can also be false where the real crystal has a lower symmetry."}, "structure": {"cell": {"a": 3.995, "c": 12.166}, "sites": [["Ba", "2a", 0, 0, 0], ["Ir", "4b", 0, 0.5, 0.2381], ["B", "2a", 0, 0, 0.6762], ["As", "2a", 0, 0, 0.3548]], "relaxed_in": "r²SCAN", "starting_structure": "a calculated one from the Open Quantum Materials Database"}, "values": {"band_gap_eV": 0.0, "band_gap_with_spin_orbit_eV": 0.0}, "ground_state": {"method": "r²SCAN", "program": "dft", "energy_above_hull_meV_per_atom": 9, "band_gap_eV": 0.0, "band_gap_with_spin_orbit_eV": 0.0, "magnetic_order": "none"}, "notes_on_the_results": {"notes": ["When HSE06 is made self-consistent with spin–orbit coupling, there is still no gap."]}, "run_times": {"this_property": ["HSE06 single point with band energies (5 atoms, 147 k-points, bands at 4 k-points): 17 s on 16 vCPUs (AMD EPYC).", "r²SCAN+SOC single point with band energies (5 atoms, 288 k-points, with a search for the band edges over many further k-points): 13 s on 16 vCPUs (AMD EPYC).", "HSE06+SOC single point with band energies (5 atoms, 147 k-points, bands at 4 k-points): 78 s on 16 vCPUs (AMD EPYC).", "Together these used 29 vCPU-minutes."]}}